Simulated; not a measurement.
{"property": "core-level binding energies and their shifts (XPS)", "surface": "hydroxylated monoclinic HfO₂(001), with 7.6 bridging OH per nm²", "species": "BCl3 (boron trichloride), adsorbed whole. Its B is bonded to 1 O of the surface; 1 of its Cl is bonded to 1 Hf of the surface. It accepts 2 hydrogen bonds.", "structure_from": "r²SCAN+rVV10 in our DFT code relaxed it, after a search with a learned potential. It's the lowest structure found in which the adsorbate stays whole, and its reactions, which may lead lower, weren't searched for. In that functional it lies at -2.03 eV from the clean slab and the free adsorbate.", "series": ["Core levels after adsorption of chlorinating gases on hydroxylated monoclinic HfO₂(001), with 7.6 bridging OH per nm², changing the gas", "Core levels after adsorption of BCl3 on hydroxylated HfO₂, changing its form and face", "Core levels after adsorption of BCl3 on monoclinic HfO₂(001), changing how the surface is ended"], "slab": "The slab was cut from the bulk crystal, with 4 trilayers, of which the lowest is held. Water was split on it, at places that were sought with the learned potential PET-MAD and ranked in r²SCAN+rVV10. Its back has the same ending, which is held too. Here its cell has 16 H, 72 O, 32 Hf, B and 3 Cl in all, on 1.06 nm², which makes 0.95 of the added species per nm².", "definition": "A binding energy is the energy that takes one electron out of that atom's core shell, with the other electrons relaxed and the nuclei held, as in the main line of an X-ray photoelectron spectrum (XPS). It counts from the clean face's vacuum level, with the substrate's own lines held where they are on the clean face, as spectra are aligned in practice. A measured spectrum counts from the sample's Fermi level, and so lies several eV lower, so it's the distances between the lines here, the substrate's included, that compare with one. A shift is this line less the other, so that a positive one is a higher binding energy. Its initial-state part is the change in the depth of the shell's Kohn–Sham level without a hole, and its final-state part is the rest, which is negative where the hole is better screened. Satellites, multiplets and vibrations are left out.", "method": "Plane-wave PAW DFT in VASP 6.6.1, in r²SCAN, HSE06 and PBEsol, all on that one structure, with a cutoff of 450 eV, real-space projectors, Gaussian smearing of 0.05 eV, the Γ point, and the Coulomb kernel cut off across the vacuum. The PAW files are H, O, Hf_sv_GW, B and Cl_GW. Each energy is the difference of two self-consistent total energies, with and without the hole (ΔSCF). The hole is spherical and has no spin, and the rest of the core is frozen. The runs have no spin. The electron leaves the slab. Our own classical correction turns the thin slab, with a hole in every cell, into a thick solid with one hole. It treats the hole as a charge in a layered dielectric (after Komsa and Pasquarello, Phys. Rev. Lett. 110, 095505, 2013), whose permittivity is the slab's own answer to a field in r²SCAN. With a hole the bands' fillings are held, with few or no empty bands, so VASP's warnings of too few bands and of their order are expected. The energy is minimised until a step gains under 3 meV, or for at most 16 steps (twice, if those still gain over 30), in PBEsol from the ground state's orbitals, and then in each other functional from the last one's. That aims at the state which grows out of the ground state, though where the hole pulls an empty level down, electrons can drift into it. Charges are Bader's, from critic2, and count the hole's own. They're only a rough guide to a shift, since a hole makes its atom's basin swell, and the border between two atoms of one element moves easily. So a species' gain of Bader electrons overstates what the hole draws from the slab, most of all where its atom is bonded to the surface. A bond here is a distance within about 0.4 Å of the sum of two covalent radii.", "scale": "The calculation gives only differences, so each functional is made to match one measured line of each element, which no shift depends on: B 1s at 199.98 eV in BCl3 gas (as given by Beach, 1985); Cl 2p3/2 at 207.39 eV in HCl gas (as given by Beach, 1985); Hf 4f7/2 at 14.2 eV from the Fermi level in hafnium (as given by the X-Ray Data Booklet), with HSE06 made to match r²SCAN on HfCl4 gas instead; O 1s at 539.9 eV in H2O gas (as given by Ozaki et al., 2016). ", "known_errors": "Our lab check was on OH, water and small molecules on oxides, half of them on TiO₂. r²SCAN missed 14 measured shifts between two lines of one element in one sample by 0.30 eV on average, or 11% of their mean size (HSE06 by 0.31 eV and PBEsol by 0.29 eV), and by 1.1 at most, and had the right sign in 14 of the 14 of 0.2 eV or more. It missed 4 distances between lines of unlike elements by 0.34 eV on average, or 0.16% (HSE06 by 0.26 eV and PBEsol by 0.53 eV), and by 0.5 at most. That met our own marks. It had no case like this one, with such a species on this sort of substrate, so these values' errors may be larger. A transition metal's own line in a compound is less sure: r²SCAN missed 6 measured shifts of Ti, Cr, Fe and Co between gases by 0.45 eV on average, or 18% (HSE06 by 0.30 eV). The scale of Hf is set in a metallic crystal, and carries over to other materials less well. On such scales r²SCAN's binding energies of gases were off from measurements by -0.1 to +0.1 eV for Sn, -1.2 to -0.3 eV for Ti, -1.1 to -0.3 eV for Cr, +0.3 to +0.4 eV for Fe and +0.2 to +0.9 eV for Co (at most 0.3%), and no other element was tested. A distance between such a line and another element's has that error too, and shifts between like compounds should be surer. On the molecules by which we chose the PAW files, r²SCAN's shifts differed on average from those of all-electron PySCF, whose whole core relaxes, by 0.10 eV for B (3%; 5 molecules; 0.12 eV in the final-state part alone), 0.09 eV for Cl (3%; 7 molecules; 0.03 eV in the final-state part alone), 0.04 eV for Hf (2%; 3 molecules; 0.25 eV in the final-state part alone) and 0.03 eV for O (2%; 8 molecules; 0.05 eV in the final-state part alone). In tests on a few insulators and semiconductors, a line moved by 0.03 eV on average and 0.16 at most with the holes twice as far apart, at the same coverage (21 holes, in PBEsol); by 0.03 eV on average and 0.10 at most with a thicker slab (9 holes, in PBEsol); by 0.01 eV on average and 0.08 at most with a finer k-mesh (15 holes, in PBEsol); by 0.03 eV on average and 0.13 at most with a cutoff of 600 eV and exact projectors (9 holes, in r²SCAN). Between our thin slabs of one compound, the distance of the substrate's own lines from each other varies by up to about 0.4 eV (0.7 in SrTiO₃). No shift of a surface species from a free molecule was checked against measurements, and such a one also has the error of the face's vacuum level. The lines are for this coverage, and include the field of the species in the other cells. In three PBEsol tests outside metals, a quarter of the coverage moved a line by 0.14 to 0.37 eV, or 14 to 27% of the species' change to the vacuum level. A line also depends on its structure: bonds 0.02 Å shorter moved one molecule's Hf 4f by 0.22 eV.", "substrate": {"about": "Its own lines are of a hole on one atom near the clean slab's middle, which is only 5 Å under its outermost atoms, moved by their initial-state shifts to the mean of that element's atoms there.", "binding_energy_eV": {"Hf 4f7/2": {"r²SCAN": 21.39, "HSE06": 21.39, "PBEsol": 21.0}, "O 1s": {"r²SCAN": 535.3, "HSE06": 535.31, "PBEsol": 535.4}}, "standard_deviation_of_those_atoms'_levels_in_r²SCAN_eV": {"Hf": 0.03, "O": 0.16}, "electronic_permittivity_in_the_slab's_middle_in_r²SCAN": 4.3, "change_of_the_vacuum_level_from_the_clean_face's_in_r²SCAN_eV": 0.65}, "lines": [{"line": "B 1s", "atom": "B1", "which_is": "B in BCl3, bonded to 3 Cl, and to O of the surface", "atoms_like_it_with_itself": 1, "bond_lengths_ang": {"Cl": [1.86, 1.89, 1.97], "surface O": [1.41]}, "height_over_the_clean_face's_outermost_heavy_atom_ang": 1.3, "binding_energy_eV": {"r²SCAN": 197.98, "HSE06": 197.94, "PBEsol": 197.98}, "shifts": [{"from": "free BCl3's B bonded to 3 Cl", "eV": {"r²SCAN": -2.0, "HSE06": -2.03, "PBEsol": -2.0}, "initial-state_part_in_r²SCAN_eV": -0.66, "final-state_part_in_r²SCAN_eV": -1.34}], "in_r²SCAN": {"bader_charge_without_and_with_the_hole_e": [2.13, 1.04], "species'_gain_of_bader_electrons_with_the_hole": 0.47, "correction_for_the_hole's_images_already_included_eV": 3.39}}, {"line": "Cl 2p3/2", "atom": "Cl2", "which_is": "Cl in BCl3, bonded to B, and to Hf of the surface", "atoms_like_it_with_itself": 1, "bond_lengths_ang": {"B": [1.97], "surface Hf": [2.73]}, "height_over_the_clean_face's_outermost_heavy_atom_ang": 1.5, "binding_energy_eV": {"r²SCAN": 204.38, "HSE06": 204.4, "PBEsol": 204.38}, "shifts": [{"from": "free BCl3's Cl bonded to B", "eV": {"r²SCAN": -2.5, "HSE06": -2.49, "PBEsol": -2.48}, "initial-state_part_in_r²SCAN_eV": -0.89, "final-state_part_in_r²SCAN_eV": -1.61}], "in_r²SCAN": {"bader_charge_without_and_with_the_hole_e": [-0.68, 0.04], "species'_gain_of_bader_electrons_with_the_hole": 0.17, "correction_for_the_hole's_images_already_included_eV": 3.37}}, {"line": "Cl 2p3/2", "atom": "Cl3", "which_is": "Cl in BCl3, bonded to B", "atoms_like_it_with_itself": 2, "bond_lengths_ang": {"B": [1.89]}, "hydrogen_bonds": ["accepted from O, 2.15 Å from the H"], "height_over_the_clean_face's_outermost_heavy_atom_ang": 2.2, "binding_energy_eV": {"r²SCAN": 204.29, "HSE06": 204.31, "PBEsol": 204.31}, "shifts": [{"from": "free BCl3's Cl bonded to B", "eV": {"r²SCAN": -2.59, "HSE06": -2.59, "PBEsol": -2.55}, "initial-state_part_in_r²SCAN_eV": -1.18, "final-state_part_in_r²SCAN_eV": -1.41}], "in_r²SCAN": {"bader_charge_without_and_with_the_hole_e": [-0.71, 0.03], "species'_gain_of_bader_electrons_with_the_hole": 0.16, "correction_for_the_hole's_images_already_included_eV": 3.47}}, {"line": "Hf 4f7/2", "atom": "Hf4", "which_is": "surface Hf bonded to 6 O, and to Cl of the species", "atoms_like_it_with_itself": 1, "bond_lengths_ang": {"O": [2.06, 2.08, 2.1, 2.1, 2.17, 2.2], "species Cl": [2.73]}, "height_over_the_clean_face's_outermost_heavy_atom_ang": -1.1, "binding_energy_eV": {"r²SCAN": 21.83, "HSE06": 21.85, "PBEsol": 21.41}, "shifts": [{"from": "the substrate's own line", "eV": {"r²SCAN": 0.44, "HSE06": 0.47, "PBEsol": 0.4}, "initial-state_part_in_r²SCAN_eV": 0.32, "final-state_part_in_r²SCAN_eV": 0.12}], "in_r²SCAN": {"bader_charge_without_and_with_the_hole_e": [2.65, 2.77], "correction_for_the_hole's_images_already_included_eV": 3.04}}, {"line": "O 1s", "atom": "O5", "which_is": "surface O bonded to 2 Hf, and to B of the species", "atoms_like_it_with_itself": 1, "bond_lengths_ang": {"Hf": [2.17, 2.17], "species B": [1.41]}, "height_over_the_clean_face's_outermost_heavy_atom_ang": -0.1, "binding_energy_eV": {"r²SCAN": 536.38, "HSE06": 536.39, "PBEsol": 536.43}, "shifts": [{"from": "the substrate's own line", "eV": {"r²SCAN": 1.07, "HSE06": 1.08, "PBEsol": 1.03}, "initial-state_part_in_r²SCAN_eV": 0.44, "final-state_part_in_r²SCAN_eV": 0.63}], "in_r²SCAN": {"bader_charge_without_and_with_the_hole_e": [-1.49, -0.89], "correction_for_the_hole's_images_already_included_eV": 3.19}}], "agreement_of_the_functionals": {"shifts_whose_sign_they_agree_on": 5, "shifts_whose_sign_they_disagree_on": 0, "their_mean_span": "0.04 eV, or 2% of the shifts' mean size"}, "clean_face's_top_atoms'_binding_energies_in_r²SCAN_eV": ["O bonded to H and 2 Hf, 0.0 Å deep: 536.45", "Hf bonded to 6 O, 1.2 Å deep: 21.38", "Hf bonded to 7 O, 1.5 Å deep: 21.54", "O bonded to 2 Hf, 0.3 Å deep: 534.67", "O bonded to 3 Hf, 1.7 Å deep: 535.20", "O bonded to 4 Hf, 2.8 Å deep: 535.68", "O bonded to H and 2 Hf, 0.7 Å deep: 536.60"], "structure": {"about": "In Å, with z along the outward normal. The atoms with lines are numbered, and the rest of the species and the slab's nearest atoms follow.", "cell_ang": [[10.179, 0.0, 0.0], [0.0, 10.368, 0.0], [0.0, 0.0, 24.0]], "atoms": ["B1 0.00 0.00 0.00", "Cl2 1.93 -0.35 0.18", "Cl3 -0.94 -1.40 0.84", "Hf4 1.42 -1.01 -2.42", "O5 -0.18 0.05 -1.40", "Cl -0.45 1.51 0.98", "H 0.51 2.47 -0.55", "O 2.62 0.55 -3.02", "O 0.88 -2.43 -3.84", "O 3.27 -1.97 -2.16", "O 0.62 -2.66 -1.41", "H -1.52 -1.83 -1.19", "Hf -0.72 1.60 -2.81", "O 0.33 0.06 -4.00", "H 0.57 -2.83 -0.46", "H 3.84 -1.40 -1.61", "O 0.67 2.52 -1.51", "O -2.45 0.53 -3.04", "O -1.93 -2.15 -2.01", "Hf 1.94 1.16 -5.00", "Hf -0.65 -3.69 -2.80", "Hf -0.28 -1.45 -5.45"]}, "run_times": ["the ground state of a slab in VASP, in PBEsol and then r²SCAN and then HSE06, with its answer to a field (124 atoms): 1,903 s on 16 vCPUs (Intel Xeon).", "a core hole of a slab in VASP, in PBEsol and then r²SCAN and then HSE06, 5 runs (124 atoms): 1,196 to 1,937 s each on 16 vCPUs (AMD EPYC, Intel Xeon)."]}